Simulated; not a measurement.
{"material": "amorphous SiO₂/largely crystalline HfO₂ with an oxide layer of Tl, at 10.9×10¹⁴ cations/cm²", "family": "thinner and thicker dipole layers between amorphous silica and largely crystalline hafnia", "design": {"dopant": "Tl", "codopant": null, "share": 50, "cations": 12}, "added_cations_1e14_per_cm2": {"Tl": 10.88}, "method": "Learned potentials made this structure. NEP89 quenched the two films, and PET-MAD relaxed them, and then, with every mass set to 25 u, melted the middle of the stack at 5000 K, held it at 3200 K for 4.5 ps, cooled it to 1400 K in 9 ps and then to 100 K, and relaxed it. r²SCAN at 500 eV (PAW, Γ point, dipole correction) then relaxed it for up to 12 steps, towards 0.12 eV/Å. Atoms tagged 0 stayed where the potentials put them, and those tagged 2 moved as one body. The undoped stacks' and crystalline oxides' values were calculated beforehand in the DFT code, with the same PAW files. A threshold shift is the vacuum step of a blank, which is the same stack with a layer of HfO₂, less this stack's. The blank's layer has as many cations as this one. What HSE06 adds to the blank is taken from a blank with eight. No cell was tested for whether bonds still join the silica to the hafnia.", "check_against_measurements": "At this dose the method failed its check. With La, Al and Y, mean shifts from the blank were 0.37 V off, where predicting no shift gives 0.29, though the three came out in the measured order. From the stack with no layer, which wasn't the check's zero, they were 0.20 V off. The measured values were interpolated or scaled from other doses, and the other elements and quantities are unchecked at this one. No measured shift was compared for Tl.", "limits": "There is no silicon channel, gate metal or fixed charge, and the layer was put at the interface by hand. The potentials have no explicit long-range electrostatics. PET-MAD's energies favour large dipoles more than r²SCAN's do, so it probably exaggerates differences between layers. The slab's free faces can set its gap. The melt's height is fixed by an assumed volume for each oxide, which the added thickness mostly repeats.", "note": "This is one small glass. Its step scatters from glass to glass by 0.6 to 1.2 V, depending on the layer, so only the mean of many is a prediction. A state's shares are as the DFT code divides it among the atoms, and another division would give other shares.", "zero_of_the_shifts": "The blank only adds HfO₂ to HfO₂, which should shift nothing, yet its vacuum step lies 0.41 ± 0.05 V from that of the stack with no layer, for an unknown cause. So the zero of these shifts is unsure by about that much, and those from the blank were mostly more negative than the measured ones.", "threshold_shift_of_all_cells_V": {"mean": -1.462, "standard_error": 0.076, "cells": 119, "mean_from_the_stack_with_no_layer": -1.042}, "r2SCAN": {"vacuum_step_hafnia_less_silica_eV": -0.701, "slab_gap_eV": 2.76, "highest_filled_state_shares": {"O": 0.54, "Si": 0.0, "Hf": 0.04, "Tl": 0.42}, "lowest_empty_state_shares": {"O": 0.27, "Si": 0.01, "Hf": 0.03, "Tl": 0.69}, "threshold_shift_V": 0.607, "largest_force_left_eV_per_angstrom": 0.103, "dopants": {"Tl": {"effective_coordination_number": 3.39, "oxygen_bond_angstrom": 2.582, "share_of_its_oxygens_on_Si": 0.26, "share_of_its_oxygens_on_Hf": 0.74}}, "Si_O_Si_bridges": 46, "oxygens_on_one_Si": 4, "O_O_bonds": 0}, "HSE06_on_that_structure": {"vacuum_step_hafnia_less_silica_eV": -0.754, "slab_gap_eV": 3.262}, "structure_from_the_learned_potentials": {"cell_angstrom": [10.5, 10.5, 30.0], "elements": "O O O O Si O O Si O O O Si O O Si O O Si O O O O O O O O O O Si O Si O Si O O Si O Si O O O O Si O Si O O Si O O Si Si Si O O Si O O O O O Si Si O Si Si O Si Si Si O O O O O O O O O O O Hf Hf O Hf Hf O O O O O O O O O O O O O Hf O Hf O Hf O O O Hf O O O O Hf O O O O O Hf O Hf O Hf Hf Hf Hf Hf Hf Hf Hf O O O Hf Hf O O Hf O O O Hf O Hf O Tl Tl O O Tl Tl Tl Tl Tl Tl Tl Tl Tl Tl O O O", "tags": "101111010100111100110011010010011000100010010101010101110000000101001001112111112221212111222121222222121211122211112212112111112122122222221112111111111111111111", "positions_angstrom": [[1.317, 2.124, 9.502], [8.316, 8.392, 5.254], [5.728, 3.816, 10.985], [1.939, 0.89, 11.707], [1.696, 2.376, 11.05], [8.316, 4.069, 11.849], [6.318, 6.711, 5.076], [4.368, 3.506, 10.145], [1.421, 1.264, 5.329], [6.497, 0.586, 10.262], [6.534, 1.057, 5.754], [5.37, 5.598, 5.767], [2.305, 8.672, 11.299], [4.173, 4.802, 9.211], [9.142, 9.014, 12.745], [0.374, 3.102, 11.712], [9.181, 1.003, 5.396], [1.27, 0.757, 8.626], [7.86, 9.879, 12.209], [8.774, 1.575, 11.169], [0.269, 9.429, 5.53], [5.67, 9.144, 5.562], [8.942, 7.547, 12.035], [3.487, 7.391, 9.132], [2.613, 5.385, 7.37], [7.033, 6.185, 10.876], [7.86, 4.992, 7.932], [8.038, 2.604, 7.112], [6.81, 4.797, 11.707], [3.978, 0.631, 5.53], [2.709, 4.539, 5.986], [9.367, 6.207, 9.812], [3.74, 8.299, 10.517], [3.137, 3.019, 6.283], [5.168, 0.045, 7.828], [8.206, 8.943, 8.154], [1.002, 10.039, 9.626], [0.126, 0.5, 5.913], [1.202, 4.577, 5.394], [2.591, 0.856, 7.7], [3.032, 3.325, 11.151], [9.595, 8.329, 7.576], [6.825, 8.054, 5.837], [4.244, 9.811, 10.094], [2.78, 1.459, 6.198], [4.507, 2.026, 9.468], [8.992, 4.563, 5.592], [8.321, 7.157, 10.597], [10.44, 6.802, 5.602], [3.121, 4.21, 17.661], [10.389, 5.257, 6.075], [1.304, 9.936, 11.228], [3.793, 6.082, 8.211], [0.019, 9.653, 12.129], [9.393, 3.564, 9.557], [7.387, 0.823, 11.627], [3.939, 5.173, 5.098], [8.042, 10.459, 7.589], [7.034, 8.044, 7.466], [0.086, 0.824, 7.525], [4.993, 6.322, 7.168], [9.786, 8.22, 5.96], [7.77, 4.099, 6.582], [8.094, 8.536, 9.729], [9.235, 4.966, 8.801], [5.117, 0.497, 9.396], [6.305, 4.276, 5.924], [5.329, 0.082, 6.205], [9.354, 3.067, 11.076], [7.97, 1.132, 6.477], [10.423, 5.112, 7.709], [4.525, 7.508, 11.645], [3.203, 7.249, 17.662], [7.06, 3.67, 20.504], [5.781, 7.064, 24.87], [2.324, 9.023, 20.454], [4.669, 3.639, 21.3], [4.922, 5.412, 19.155], [2.56, 5.537, 20.505], [7.179, 0.033, 21.096], [8.544, 1.813, 23.108], [1.824, 8.81, 24.497], [4.41, 0.061, 23.397], [6.226, 10.093, 15.947], [9.657, 3.563, 23.397], [6.072, 5.367, 20.85], [5.822, 5.308, 22.914], [9.861, 3.613, 21.317], [9.544, 1.769, 19.173], [7.137, 7.048, 20.566], [8.223, 7.059, 24.923], [2.971, 0.06, 24.921], [3.295, 5.311, 23.109], [4.643, 8.745, 19.371], [0.53, 7.063, 24.869], [1.719, 3.281, 20.41], [5.781, 3.56, 24.872], [0.573, 8.809, 22.912], [2.972, 3.56, 24.924], [1.823, 5.31, 24.496], [8.222, 0.06, 24.921], [7.076, 8.81, 24.498], [5.876, 7.143, 16.881], [1.824, 1.808, 24.497], [4.626, 7.111, 21.302], [0.572, 5.311, 22.91], [1.596, 0.855, 19.421], [0.328, 8.648, 20.632], [4.629, 0.128, 21.213], [3.294, 1.812, 23.108], [8.546, 8.81, 23.108], [8.543, 5.312, 23.107], [4.347, 5.801, 17.02], [6.852, 1.406, 18.93], [1.07, 7.163, 19.358], [9.906, 0.027, 21.214], [8.222, 3.562, 24.924], [5.822, 1.802, 22.915], [3.133, 7.284, 19.722], [0.571, 1.802, 22.913], [3.436, 3.87, 19.627], [4.304, 1.995, 19.398], [7.074, 1.809, 24.499], [6.069, 8.749, 20.812], [3.415, 0.098, 19.53], [0.522, 5.226, 20.599], [0.324, 1.897, 20.735], [5.527, 9.014, 17.432], [4.409, 3.562, 23.401], [5.957, 1.893, 20.715], [2.972, 7.06, 24.922], [5.822, 8.808, 22.914], [3.908, 10.35, 17.586], [9.66, 0.062, 23.395], [7.074, 5.31, 24.499], [3.294, 8.811, 23.107], [0.531, 3.562, 24.866], [4.409, 7.062, 23.398], [5.782, 0.062, 24.87], [0.53, 0.061, 24.869], [9.76, 9.195, 18.99], [8.387, 0.141, 19.513], [10.414, 4.694, 18.805], [9.66, 7.061, 23.395], [6.663, 1.593, 12.842], [8.386, 7.058, 18.321], [4.364, 3.549, 13.981], [4.124, 5.607, 15.108], [7.046, 9.191, 18.765], [8.507, 0.186, 15.614], [6.118, 7.331, 13.961], [7.927, 3.396, 14.351], [8.201, 3.635, 18.315], [1.047, 9.207, 17.166], [5.379, 1.881, 16.968], [2.73, 6.448, 12.969], [0.94, 2.386, 17.423], [0.822, 5.843, 17.007], [4.932, 0.027, 13.723], [9.953, 6.963, 21.286], [9.157, 8.914, 14.325], [6.361, 4.976, 13.238]]}, "structure_after_r2SCAN": {"cell_angstrom": [10.5, 10.5, 30.0], "elements": "O O O O Si O O Si O O O Si O O Si O O Si O O O O O O O O O O Si O Si O Si O O Si O Si O O O O Si O Si O O Si O O Si Si Si O O Si O O O O O Si Si O Si Si O Si Si Si O O O O O O O O O O O Hf Hf O Hf Hf O O O O O O O O O O O O O Hf O Hf O Hf O O O Hf O O O O Hf O O O O O Hf O Hf O Hf Hf Hf Hf Hf Hf Hf Hf O O O Hf Hf O O Hf O O O Hf O Hf O Tl Tl O O Tl Tl Tl Tl Tl Tl Tl Tl Tl Tl O O O", "tags": "101111010100111100110011010010011000100010010101010101110000000101001001112111112221212111222121222222121211122211112212112111112122122222221112111111111111111111", "positions_angstrom": [[1.31, 2.135, 9.485], [8.316, 8.392, 5.254], [5.744, 3.846, 10.955], [1.945, 0.922, 11.685], [1.691, 2.404, 11.027], [8.307, 4.087, 11.859], [6.318, 6.711, 5.076], [4.382, 3.512, 10.136], [1.421, 1.264, 5.329], [6.55, 0.55, 10.183], [6.534, 1.057, 5.754], [5.37, 5.598, 5.767], [2.312, 8.708, 11.287], [4.182, 4.799, 9.193], [9.16, 9.051, 12.753], [0.375, 3.125, 11.699], [9.181, 1.003, 5.396], [1.27, 0.757, 8.626], [7.885, 9.901, 12.192], [8.773, 1.598, 11.174], [0.269, 9.429, 5.53], [5.67, 9.144, 5.562], [8.999, 7.588, 12.024], [3.458, 7.405, 9.094], [2.613, 5.385, 7.37], [7.047, 6.22, 10.92], [7.86, 4.992, 7.932], [8.038, 2.604, 7.112], [6.804, 4.815, 11.726], [3.978, 0.631, 5.53], [2.709, 4.539, 5.986], [9.367, 6.204, 9.816], [3.726, 8.289, 10.492], [3.137, 3.019, 6.283], [5.168, 0.045, 7.828], [8.206, 8.943, 8.154], [0.994, 10.048, 9.627], [0.126, 0.5, 5.913], [1.202, 4.577, 5.394], [2.591, 0.856, 7.7], [3.03, 3.348, 11.115], [9.595, 8.329, 7.576], [6.825, 8.054, 5.837], [4.274, 9.792, 10.095], [2.78, 1.459, 6.198], [4.526, 2.018, 9.485], [8.992, 4.563, 5.592], [8.343, 7.17, 10.612], [10.44, 6.802, 5.602], [2.97, 4.754, 17.363], [10.389, 5.257, 6.075], [1.308, 9.967, 11.227], [3.793, 6.082, 8.211], [0.038, 9.7, 12.146], [9.386, 3.568, 9.558], [7.386, 0.812, 11.571], [3.939, 5.173, 5.098], [8.042, 10.459, 7.589], [7.034, 8.044, 7.466], [0.086, 0.824, 7.525], [4.993, 6.322, 7.168], [9.786, 8.22, 5.96], [7.77, 4.099, 6.582], [8.1, 8.533, 9.724], [9.235, 4.966, 8.801], [5.131, 0.487, 9.391], [6.305, 4.276, 5.924], [5.329, 0.082, 6.205], [9.343, 3.093, 11.086], [7.97, 1.132, 6.477], [10.423, 5.112, 7.709], [4.447, 7.413, 11.591], [3.268, 7.887, 17.329], [6.906, 4.182, 20.175], [5.672, 7.582, 24.572], [2.237, 9.479, 20.192], [4.521, 4.152, 20.995], [4.737, 5.957, 18.875], [2.407, 6.021, 20.236], [7.066, 0.538, 20.787], [8.434, 2.33, 22.809], [1.714, 9.327, 24.198], [4.301, 0.578, 23.099], [6.04, 10.424, 15.729], [9.548, 4.08, 23.099], [5.933, 5.88, 20.56], [5.712, 5.825, 22.616], [9.757, 4.136, 21.022], [9.384, 2.285, 18.889], [7.011, 7.54, 20.274], [8.114, 7.576, 24.624], [2.862, 0.578, 24.622], [3.185, 5.828, 22.81], [4.519, 9.261, 19.147], [0.421, 7.58, 24.57], [1.489, 3.784, 19.846], [5.672, 4.078, 24.574], [0.464, 9.326, 22.613], [2.862, 4.078, 24.626], [1.714, 5.828, 24.198], [8.113, 0.577, 24.622], [6.966, 9.327, 24.199], [5.846, 7.495, 16.629], [1.714, 2.326, 24.198], [4.504, 7.601, 21.012], [0.462, 5.828, 22.612], [1.442, 1.277, 19.217], [0.235, 9.182, 20.304], [4.507, 0.655, 20.933], [3.185, 2.329, 22.81], [8.436, 9.327, 22.809], [8.434, 5.829, 22.808], [4.236, 6.274, 16.739], [6.684, 1.887, 18.63], [1.004, 7.676, 18.993], [9.762, 0.523, 20.909], [8.113, 4.079, 24.626], [5.712, 2.32, 22.616], [3.041, 7.756, 19.435], [0.462, 2.319, 22.614], [3.294, 4.376, 19.329], [4.146, 2.497, 19.1], [6.965, 2.326, 24.2], [5.975, 9.254, 20.536], [3.28, 0.589, 19.277], [0.363, 5.748, 20.272], [0.164, 2.395, 20.444], [5.293, 9.333, 17.19], [4.299, 4.079, 23.102], [5.822, 2.4, 20.416], [2.862, 7.578, 24.624], [5.713, 9.326, 22.616], [3.723, 10.805, 17.321], [9.551, 0.579, 23.097], [6.965, 5.828, 24.2], [3.185, 9.328, 22.809], [0.422, 4.08, 24.568], [4.3, 7.58, 23.099], [5.672, 0.579, 24.572], [0.421, 0.578, 24.57], [9.634, 9.689, 18.685], [8.251, 0.626, 19.186], [10.157, 5.277, 18.484], [9.55, 7.579, 23.097], [6.563, 1.589, 12.709], [8.298, 7.57, 17.981], [4.172, 3.823, 13.941], [4.014, 6.046, 14.816], [6.876, 9.666, 18.449], [8.429, 0.125, 15.729], [5.971, 7.465, 13.704], [7.711, 3.173, 14.315], [8.017, 4.131, 17.965], [1.14, 9.7, 16.793], [5.239, 2.219, 16.709], [2.436, 6.481, 12.817], [0.822, 2.934, 17.219], [0.654, 6.389, 16.709], [4.765, 0.206, 13.618], [9.864, 7.497, 20.96], [9.195, 8.968, 14.33], [6.314, 4.98, 13.244]]}, "run_times": ["melt and quench of 2 cells with the learned potential PET-MAD, 64 runs (162 atoms): 2,665 to 5,609 s each on 4 vCPUs (AMD EPYC, Intel Xeon).", "r²SCAN relaxation, 119 runs (162 atoms): 107 to 829 s each on 16 vCPUs (AMD EPYC, Intel Xeon).", "HSE06 single point, 4 runs (162 atoms): 426 to 900 s each on 16 vCPUs (AMD EPYC, Intel Xeon)."]}